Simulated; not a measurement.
{"formula": "K3Cu2Cl9", "space_group": "P-3m1", "property": "magnetic ground state among collinear orders", "method": {"name": "r²SCAN", "program": "dft", "known_error": "On insulators without a U in our tests, it told rightly whether a magnet has a net moment or is an antiferromagnet in 124 of 135, missed measured ordered moments by 0.4 μB on average, and gave an order to 9 of 22 that really have none. Its competing phases and elements may have used any of our builds. Put on one zero, their energies agreed within 0.13 meV per atom in nine of ten, but about one magnetic run in fifty ended in another state."}, "notes": ["The moments are spins alone, and a site's is that within a sphere whose radius is about 0.4 of its atom's shortest bond.", "A label such as Cl2 counts that element's sites, in the structure's order."], "caution": "Some of these results are doubtful; see the notes after them.", "structure": {"cell": {"a": 6.796, "c": 8.394}, "sites": [["K", "1a", 0, 0, 0], ["K", "2d", "1/3", "2/3", 0.3467], ["Cu", "2d", "1/3", "2/3", 0.8288], ["Cl", "3e", 0.5, 0, 0], ["Cl", "6i", 0.1725, 0.8275, 0.6785]], "relaxed_in": "r²SCAN", "starting_structure": "a calculated one from the Alexandria database"}, "values": {"magnetic_order": "antiferromagnetic", "kind_of_order_is_decided_in_this_method": true, "net_moment_μB_per_formula_unit": 0.0, "site_moments_μB": {"Cu": [0.66, -0.66], "Cl2": [0.17, -0.17]}, "list_of_orders": [{"order": "the ground state's order (spins opposed in all of the Cu–Cu pairs at 4.83 Å and all at 6.80 Å)", "energy_meV_per_magnetic_atom": -108}, {"order": "spins opposed in all of the Cu–Cu pairs at 4.83 Å and none at 6.80 Å", "energy_meV_per_magnetic_atom": -100}, {"order": "spins opposed in 2/3 of the Cu–Cu pairs at 4.83 Å and 2/3 at 6.80 Å", "energy_meV_per_magnetic_atom": -87}, {"order": "spins opposed in 2/3 of the Cu–Cu pairs at 4.83 Å and 1/3 at 6.80 Å", "energy_meV_per_magnetic_atom": -85}, {"order": "parallel spins (0.2 μB on Cu)", "energy_meV_per_magnetic_atom": 0}]}, "ground_state": {"method": "r²SCAN", "program": "dft", "energy_above_hull_meV_per_atom": 39}, "notes_on_the_results": {"notes": ["By their coarse meshes of k-points, the list's energies can be several meV off.", "Spins are opposed in all of the Cu–Cu pairs at 4.86 Å and in all at 6.77 Å. The spins form alternating (001) layers, 2.9 to 5.5 Å apart. The pairs that Cl bridges at over 140° are Cu–Cl–Cu at 4.86 Å (180°), all opposed.", "This is the lowest state found from 12 collinear starts. The list's distances and energies, per Cu, are from rougher runs with fewer k-points, on the structure relaxed from parallel spins. With the two compared states relaxed and with the full k-points, this state lies 120 meV per Cu below parallel spins. The list leaves out further states, from −35 up.", "The starting structure's symmetry leaves electrons in a partly filled degenerate level, which this order's lower symmetry splits. Parallel spins weren't found with it split alike, so the difference between the two isn't a coupling of spins alone.", "Without a U, the gap in r²SCAN of a compound with moments on an open d shell can be several times too narrow."]}}